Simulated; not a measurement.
{"formula": "La5Pt2N2", "space_group": "Ima2", "property": "Bader charges", "method": {"name": "r²SCAN+rVV10, with Bader's analysis of the density", "program": "our DFT code", "known_error": "In our tests on over 100 crystals, our DFT code's and VASP's mean charges of an element differed by 0.01 e in the median, and by about 0.3 e at most, in perchlorates, where our DFT code's match a calculation with all the electrons."}, "notes": ["Sites are numbered by element in the order of the structure's list, and are given only where an element's atoms differ by 0.05 e or more.", "A Bader charge is not an oxidation state: in a salt it's usually smaller, and in an alloy it also counts how the atoms share the space.", "Our own script averages the atoms' charges, and gives any maximum of the density on a bond between two like atoms of a non-metal or metalloid to those atoms.", "Electrons between the atoms, as in an electride, count as an atom's unless the density has a maximum there.", "The values leave out spin–orbit coupling."], "values": {"mean_charges_e": {"La": 1.51, "Pt": -1.99, "N": -1.79}, "charges_of_unlike_sites_e": {"La1": 1.61, "La2": 1.47, "La3": 1.51}, "mean_basin_volumes_Å3": {"La": 23.8, "Pt": 37.4, "N": 17.1}}, "structure": {"cell": {"a": 18.089, "b": 7.232, "c": 6.969}, "sites": [["La", "4b", 0.25, 0.1223, 0], ["La", "8c", 0.0194, 0.2458, 0.1674], ["La", "8c", 0.1417, 0.5796, 0.9385], ["Pt", "8c", 0.1015, 0.5289, 0.4021], ["N", "4a", 0, 0, 0.4163], ["N", "4b", 0.25, 0.0768, 0.3525]], "relaxed_in": "r²SCAN+rVV10", "starting_structure": "a calculated one from the Alexandria database"}, "ground_state": {"method": "r²SCAN+rVV10", "program": "our DFT code", "energy_above_hull_meV_per_atom": 86, "magnetic_order": "none"}, "run_times": {"this_property": ["Our DFT code, r²SCAN+rVV10 single point with Bader charges (18 atoms, 200 k-points): 41 s on 16 vCPUs (AMD EPYC)."]}}